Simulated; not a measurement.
{"series": "the step H in the O vacancy + H on a nearby anion → the vacancy + H₂, in a cell of charge +2, at the O vacancy of amorphous SiO₂ in a stack of amorphous SiO₂ on amorphous InGaZnO₄, by its depth at interface 1, amorphous InGaZnO₄ under amorphous SiO₂", "what_changes": "its depth, and with it the local bonds and strain, which differ from site to site", "about": "These values are gathered from the members' own records, and the series may have further members that aren't given here. A pair of members is compared in the methods that have both. The methods disagree on it if two put it in opposite orders, each by more than any stated margin, and it's otherwise too close to tell if one is within that margin. Signs are counted likewise. A percentage is null where the mean size is within the margin. Agreement between methods doesn't show that they're right.", "quantities": [{"quantity": "the barrier from the start, in eV", "methods_and_checks": ["Plane-wave PAW DFT, with waves that fade out about a cutoff of 510 eV and end at 561, the one k-point (¼, ¼, ¼) and 0.01 eV of Gaussian smearing. A learned potential proposed each route, and r²SCAN and HSE06 each relaxed its ends and its elastic band, unless a member's note says otherwise. The other hybrids are single points on HSE06's path, and the other functionals on r²SCAN's. Each member has its own lowest route, so the partner atoms can differ, as well as what the series changes. A route has a start and an end. Each is this route's own local minimum, with the reactants or the products side by side, and their lowest form can lie well under it. Against 10 measured activation energies of H₂'s reaction with dangling bonds and of the H's loss, with zero-point terms, HSE06 was 0.35 eV off on average (16% of their size). That missed our marks, but beat predicting no change between like cases. The others' mean misses were: HISS 0.36 eV (17%), r²SCAN 0.39 eV (18%). At the Si and Ge of a channel, its barriers counted from H₂ in the gas were on average 0.33 eV too low (21%), and its energies to free an H atom 0.48 eV too high (18%). Some of the measured barriers count from H₂ dissolved in the oxide, which could move that first error by 0.1 eV (6%) either way. Those are all in Si, SiGe, SiC or SiO₂, and no other material's, passivant's or step's energy was checked."], "members": [{"member": "at a depth of 0.3 Å (O207, which was bonded to one In, one Si and one Zn)", "note": "In HSE06 and r²SCAN the end's H₂ is stretched, so it is bound to the site and not free. In HSE06 the end lies under 0.03 eV below the top, and so is hardly a minimum. In r²SCAN the program warned that the band's barrier is doubtful. In r²SCAN no point of the path is higher than its end, which stands for the top. The two paths differ in whether In26–O196 and Zn53–O196 change, so some of the functionals' spread may come from that.", "HSE06": 1.95, "HISS": 2.05, "r²SCAN": 1.88}, {"member": "at a depth of 1.6 Å (O105, which was bonded to two Si and one Zn)", "note": "In HSE06 and r²SCAN the program warned that an end may lie above its minimum, which would make the barrier from it too low. In HSE06 and r²SCAN an atom over 5 Å away moves by over 0.4 Å between the ends, so the energies may include a change in the stack itself. In HSE06 the path from the end has to climb at least 0.79 eV out of a well past the top, which is more than its barrier. So no rate is given that way. In HSE06 the path passes a well of at least 0.79 eV, so it is more than one step, and only one of its tops was climbed. In HSE06 the path dips at least 0.79 eV under its start on that side of the top, so the barrier from that dip is higher. In r²SCAN the path from the end has to climb at least 0.70 eV out of a well past the top, which is more than its barrier. So no rate is given that way. In r²SCAN the path passes a well of at least 0.70 eV, so it is more than one step, and only one of its tops was climbed. In r²SCAN the path dips at least 0.70 eV under its start on that side of the top, so the barrier from that dip is higher.", "HSE06": 1.07, "HISS": 1.16, "r²SCAN": 1.03}], "agreement": {"margin": 0.05, "all methods": {"on_each_member's_sign": {"agree": 2, "disagree": 0}, "on_each_pair's_order": {"agree": 1, "disagree": 0}}, "HISS against HSE06": {"on_each_member's_sign": {"agree": 2, "disagree": 0}, "on_each_pair's_order": {"agree": 1, "disagree": 0}, "mean_difference": 0.095, "mean_absolute_difference_as_percent_of_the_mean_size": 6.3, "mean_absolute_difference_in_changes_between_members_as_percent_of_their_mean_size": 1.1}, "r²SCAN against HSE06": {"on_each_member's_sign": {"agree": 2, "disagree": 0}, "on_each_pair's_order": {"agree": 1, "disagree": 0}, "mean_difference": -0.055, "mean_absolute_difference_as_percent_of_the_mean_size": 3.6, "mean_absolute_difference_in_changes_between_members_as_percent_of_their_mean_size": 3.4}}}, {"quantity": "the reverse barrier, in eV", "methods_and_checks": ["Plane-wave PAW DFT, with waves that fade out about a cutoff of 510 eV and end at 561, the one k-point (¼, ¼, ¼) and 0.01 eV of Gaussian smearing. A learned potential proposed each route, and r²SCAN and HSE06 each relaxed its ends and its elastic band, unless a member's note says otherwise. The other hybrids are single points on HSE06's path, and the other functionals on r²SCAN's. Each member has its own lowest route, so the partner atoms can differ, as well as what the series changes. A route has a start and an end. Each is this route's own local minimum, with the reactants or the products side by side, and their lowest form can lie well under it. Against 10 measured activation energies of H₂'s reaction with dangling bonds and of the H's loss, with zero-point terms, HSE06 was 0.35 eV off on average (16% of their size). That missed our marks, but beat predicting no change between like cases. The others' mean misses were: HISS 0.36 eV (17%), r²SCAN 0.39 eV (18%). At the Si and Ge of a channel, its barriers counted from H₂ in the gas were on average 0.33 eV too low (21%), and its energies to free an H atom 0.48 eV too high (18%). Some of the measured barriers count from H₂ dissolved in the oxide, which could move that first error by 0.1 eV (6%) either way. Those are all in Si, SiGe, SiC or SiO₂, and no other material's, passivant's or step's energy was checked."], "members": [{"member": "at a depth of 0.3 Å (O207, which was bonded to one In, one Si and one Zn)", "note": "In HSE06 and r²SCAN the end's H₂ is stretched, so it is bound to the site and not free. In HSE06 the end lies under 0.03 eV below the top, and so is hardly a minimum. In r²SCAN the program warned that the band's barrier is doubtful. In r²SCAN no point of the path is higher than its end, which stands for the top. The two paths differ in whether In26–O196 and Zn53–O196 change, so some of the functionals' spread may come from that.", "HSE06": 0.0, "HISS": 0.02, "r²SCAN": 0.0}, {"member": "at a depth of 1.6 Å (O105, which was bonded to two Si and one Zn)", "note": "In HSE06 and r²SCAN the program warned that an end may lie above its minimum, which would make the barrier from it too low. In HSE06 and r²SCAN an atom over 5 Å away moves by over 0.4 Å between the ends, so the energies may include a change in the stack itself. In HSE06 the path from the end has to climb at least 0.79 eV out of a well past the top, which is more than its barrier. So no rate is given that way. In HSE06 the path passes a well of at least 0.79 eV, so it is more than one step, and only one of its tops was climbed. In HSE06 the path dips at least 0.79 eV under its start on that side of the top, so the barrier from that dip is higher. In r²SCAN the path from the end has to climb at least 0.70 eV out of a well past the top, which is more than its barrier. So no rate is given that way. In r²SCAN the path passes a well of at least 0.70 eV, so it is more than one step, and only one of its tops was climbed. In r²SCAN the path dips at least 0.70 eV under its start on that side of the top, so the barrier from that dip is higher.", "HSE06": 0.2, "HISS": 0.29, "r²SCAN": 0.19}], "agreement": {"margin": 0.05, "all methods": {"on_each_member's_sign": {"agree": 1, "disagree": 0, "too_close_to_tell": 1}, "on_each_pair's_order": {"agree": 1, "disagree": 0}}, "HISS against HSE06": {"on_each_member's_sign": {"agree": 1, "disagree": 0, "too_close_to_tell": 1}, "on_each_pair's_order": {"agree": 1, "disagree": 0}, "mean_difference": 0.055, "mean_absolute_difference_as_percent_of_the_mean_size": 55.0, "mean_absolute_difference_in_changes_between_members_as_percent_of_their_mean_size": 35.0}, "r²SCAN against HSE06": {"on_each_member's_sign": {"agree": 1, "disagree": 0, "too_close_to_tell": 1}, "on_each_pair's_order": {"agree": 1, "disagree": 0}, "mean_difference": -0.005, "mean_absolute_difference_as_percent_of_the_mean_size": 5.0, "mean_absolute_difference_in_changes_between_members_as_percent_of_their_mean_size": 5.0}}}, {"quantity": "the reaction energy, in eV", "methods_and_checks": ["Plane-wave PAW DFT, with waves that fade out about a cutoff of 510 eV and end at 561, the one k-point (¼, ¼, ¼) and 0.01 eV of Gaussian smearing. A learned potential proposed each route, and r²SCAN and HSE06 each relaxed its ends and its elastic band, unless a member's note says otherwise. The other hybrids are single points on HSE06's path, and the other functionals on r²SCAN's. Each member has its own lowest route, so the partner atoms can differ, as well as what the series changes. A route has a start and an end. Each is this route's own local minimum, with the reactants or the products side by side, and their lowest form can lie well under it. Against 10 measured activation energies of H₂'s reaction with dangling bonds and of the H's loss, with zero-point terms, HSE06 was 0.35 eV off on average (16% of their size). That missed our marks, but beat predicting no change between like cases. The others' mean misses were: HISS 0.36 eV (17%), r²SCAN 0.39 eV (18%). At the Si and Ge of a channel, its barriers counted from H₂ in the gas were on average 0.33 eV too low (21%), and its energies to free an H atom 0.48 eV too high (18%). Some of the measured barriers count from H₂ dissolved in the oxide, which could move that first error by 0.1 eV (6%) either way. Those are all in Si, SiGe, SiC or SiO₂, and no other material's, passivant's or step's energy was checked."], "members": [{"member": "at a depth of 0.3 Å (O207, which was bonded to one In, one Si and one Zn)", "note": "In HSE06 and r²SCAN the end's H₂ is stretched, so it is bound to the site and not free. In HSE06 the end lies under 0.03 eV below the top, and so is hardly a minimum. In r²SCAN the program warned that the band's barrier is doubtful. In r²SCAN no point of the path is higher than its end, which stands for the top. The two paths differ in whether In26–O196 and Zn53–O196 change, so some of the functionals' spread may come from that.", "HSE06": 1.95, "HISS": 2.03, "r²SCAN": 1.88}, {"member": "at a depth of 1.6 Å (O105, which was bonded to two Si and one Zn)", "note": "In HSE06 and r²SCAN the program warned that an end may lie above its minimum, which would make the barrier from it too low. In HSE06 and r²SCAN an atom over 5 Å away moves by over 0.4 Å between the ends, so the energies may include a change in the stack itself. In HSE06 the path from the end has to climb at least 0.79 eV out of a well past the top, which is more than its barrier. So no rate is given that way. In HSE06 the path passes a well of at least 0.79 eV, so it is more than one step, and only one of its tops was climbed. In HSE06 the path dips at least 0.79 eV under its start on that side of the top, so the barrier from that dip is higher. In r²SCAN the path from the end has to climb at least 0.70 eV out of a well past the top, which is more than its barrier. So no rate is given that way. In r²SCAN the path passes a well of at least 0.70 eV, so it is more than one step, and only one of its tops was climbed. In r²SCAN the path dips at least 0.70 eV under its start on that side of the top, so the barrier from that dip is higher.", "HSE06": 0.86, "HISS": 0.87, "r²SCAN": 0.85}], "agreement": {"margin": 0.05, "all methods": {"on_each_member's_sign": {"agree": 2, "disagree": 0}, "on_each_pair's_order": {"agree": 1, "disagree": 0}}, "HISS against HSE06": {"on_each_member's_sign": {"agree": 2, "disagree": 0}, "on_each_pair's_order": {"agree": 1, "disagree": 0}, "mean_difference": 0.045, "mean_absolute_difference_as_percent_of_the_mean_size": 3.2, "mean_absolute_difference_in_changes_between_members_as_percent_of_their_mean_size": 6.4}, "r²SCAN against HSE06": {"on_each_member's_sign": {"agree": 2, "disagree": 0}, "on_each_pair's_order": {"agree": 1, "disagree": 0}, "mean_difference": -0.04, "mean_absolute_difference_as_percent_of_the_mean_size": 2.8, "mean_absolute_difference_in_changes_between_members_as_percent_of_their_mean_size": 5.5}}}]}